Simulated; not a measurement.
{"film": "hydrogenated amorphous silicon, with 10% H", "guest": "Zr", "method": "Plane-wave PAW DFT in our DFT code, at Γ, in fixed periodic cells with one added atom of the guest. Many starts were proposed by a learned potential, and r²SCAN found every structure here, with a cutoff of 330 eV, coarse grids and a held total spin. Energies are single points at those structures, with a free spin and the program's search for lower electronic states, in r²SCAN, r²SCAN+rVV10 and PBEsol at 570 eV, and in HSE06 and DD-PBE0 at 510 eV. (The cutoffs are smooth, and the program's warnings quote their upper ends, 10% higher.) Another method may prefer another site, spin or path than r²SCAN's. DD-PBE0 is PBE0 with 1/ε∞ of exact exchange, here 0.09. A full shell with a wide gap was tested for a magnetic state only in r²SCAN. There is no spin–orbit coupling, and no thermal or zero-point term. A cell's highest filled and lowest empty Kohn–Sham levels are given where they lie at the guest, shifted for its images, which can put them outside the gap.", "cells": "The film is modelled by 6 periodic cells, with no surface, which were chosen from 20 for a low energy, a wide gap and few dangling bonds. First learned NEP potentials quenched them from the melt at a median rate of about 20 K/ps and a chosen density, with springs against gas molecules, and the learned PET-MAD-S 1.6 annealed those. r²SCAN, in an earlier build of our DFT code, then aged each by keeping whichever of over 100 local disturbances lowered it, and r²SCAN+rVV10 relaxed it to zero stress. This record uses 3 of them.", "check_against_measurements": "We found no measured energy of solution or charge level to check these against. Ten ions' bonds in silica, two silicate glasses and As₂Se₃ were a mean of 3.7% from those in X-ray absorption, and mostly too long, which missed our mark of 3%. The measured ions have compensating charges nearby, which these lack, and six are in a glass of another composition.", "known_errors": "Cells scatter by a median 0.14 eV, and in 10 trials another seed's first search moved the stablest energy by a mean of 0.15 eV (each about 6% of a typical one), and at worst by 0.65 eV. In cells four times as large, 9 energies at charge +1 moved by a mean of 0.02 eV (about 1%), 16 at +2 by 0.10 eV (2%), and 10 at higher charges by 0.25 eV (5%), and at worst by 0.53 eV. About a tenth of charged sites have a potential that is centred away from the guest, and can be further off. VASP's r²SCAN, at the same structures, differed from 21 energies of solution by a mean of 0.04 eV (1.5%). A search twice as hard found a site over 0.1 eV lower for 16 of 81 charges, and ended that much higher for 3. Real films have rarer and deeper sites, and other defects, than a few small cells do, and their density may differ.", "film_alone": {"atoms_in_a_cell": {"H": 12, "Si": 108}, "density_g_per_cm3": 2.16, "r²SCAN_permittivity_at_Γ_as_a_median_of_three_cells": {"static": 11.52, "optical": 11.04}, "gap_at_Γ_eV": {"r²SCAN": 1.27, "r²SCAN+rVV10": 1.26, "PBEsol": 1.04, "HSE06": 1.65, "DD-PBE0": 1.51}}, "definitions": "An energy of solution is that of moving one atom from its own crystal (hcp Zr, relaxed in each semilocal method on a dense mesh), or from the vacuum, to the lowest site found in a cell. Any electrons go to or from the middle of that method's gap. A real contact sets another Fermi level, and each eV higher adds the charge × 1 eV, so a negative energy needn't mean that the metal dissolves. A charge is the whole cell's, and needn't be the guest's oxidation state. Its images are corrected by Kumagai and Oba's scheme. Charges from 0 to +4 were tried. A learned potential relaxed over 100 starts in a cell, in its voids and its bonds, and at each charge r²SCAN relaxed the lowest few and some others. The guest replaces no atom, so a slow reaction with the film could end lower. A charge has values only if r²SCAN leaves no loose electron, hole or spin in the film in at least half of the cells, though the film's own bonds may take up or give a pair of electrons. A level under 0 or over the gap lies in a band. Two of the film's atoms count as bonded up to 0.33 Å over their covalent radii's sum, unless both are Si, Ge, B or P and they share two or more N, O or C neighbours. A bond is listed as broken or made only if their distance also changes by over 0.5 Å, and a metal's contacts with metals, Si or Ge aren't listed.", "stablest_charge_at_mid-gap": {"r²SCAN": "0", "r²SCAN+rVV10": "0", "PBEsol": "0", "HSE06": "0", "DD-PBE0": "0"}, "its_mean_energy_of_solution_eV": {"from_its_crystal": {"r²SCAN": -0.53, "r²SCAN+rVV10": -0.63, "PBEsol": -0.72}, "from_the_free_atom": {"r²SCAN": -6.19, "r²SCAN+rVV10": -6.59, "PBEsol": -7.51, "HSE06": -6.14, "DD-PBE0": -6.46}}, "references'_moments_μB": {"the_free_atom": 4.0}, "mean_charge_levels_over_the_valence_edge_eV": {"r²SCAN": {"+4/+2": -0.35, "+2/+1": 0.23, "+1/0": 0.45}, "r²SCAN+rVV10": {"+4/+2": -0.36, "+2/+1": 0.24, "+1/0": 0.46}, "PBEsol": {"+4/+2": -0.35, "+2/0": 0.23}, "HSE06": {"+4/+2": -0.16, "+2/+1": 0.44, "+1/0": 0.61}, "DD-PBE0": {"+4/+2": -0.19, "+2/+1": 0.4, "+1/0": 0.51}}, "methods_agree_on": {"the_stablest_charge": true, "the_sign_from_its_crystal": true, "the_sign_from_the_free_atom": true}, "by_charge": {"0": {"mean_from_its_crystal_eV": {"r²SCAN": -0.53, "r²SCAN+rVV10": -0.63, "PBEsol": -0.72}, "mean_from_the_free_atom_eV": {"r²SCAN": -6.19, "r²SCAN+rVV10": -6.59, "PBEsol": -7.51, "HSE06": -6.14, "DD-PBE0": -6.46}, "r²SCAN_lowest_sites": {"cell 1": {"from_its_crystal_eV": -0.96, "film's_bonds_changed": {"broken": {"Si–Si": 2}}, "neighbours_Å": "Si 2.56, Si 2.64, Si 2.67, Si 2.69, Si 2.72, Si 2.94, Si 2.99, Si 3.01, Si 3.09", "cell's_moment_μB": 0, "atoms_within_3.6_Å_of_the_guest_xyz": "Si 2.00 -1.33 -0.88; Si -0.17 1.23 2.33; Si -2.46 -0.99 0.30; Si -0.15 -1.44 2.27; Si 0.55 2.30 -1.35; Si -1.69 -1.54 -1.85; Si -0.54 2.86 0.69; Si -0.79 0.42 -2.87; Si 0.17 -2.85 -1.18"}, "cell 2": {"from_its_crystal_eV": -0.05, "film's_bonds_changed": {"broken": {"Si–Si": 3}, "made": {"Si–Si": 2}}, "neighbours_Å": "H 2.13, Si 2.60, Si 2.71, Si 2.75, Si 2.77, Si 2.91, Si 2.91, Si 2.96, Si 3.08, Si 3.18", "cell's_moment_μB": 0, "atoms_within_3.6_Å_of_the_guest_xyz": "H -1.22 1.05 1.40; Si 0.62 -0.64 -2.44; Si -1.64 1.75 -1.26; Si 2.32 1.41 0.45; Si 0.95 1.67 -1.99; Si -2.09 -2.01 0.22; Si 2.46 -1.29 -0.88; Si -0.03 -2.54 1.53; Si -0.54 0.96 2.80; Si 1.01 -0.79 2.80; Si -3.12 -0.01 -0.62"}, "cell 3": {"from_its_crystal_eV": -0.57, "film's_bonds_changed": {"broken": {"Si–Si": 2}, "made": {"Si–Si": 1}}, "neighbours_Å": "H 2.06, Si 2.57, Si 2.63, Si 2.82, Si 2.85", "cell's_moment_μB": 0, "atoms_within_3.6_Å_of_the_guest_xyz": "H -0.97 0.51 -1.74; Si 0.42 1.81 1.78; Si 1.42 -1.97 -1.02; Si -2.39 -0.03 -1.22; Si 0.85 2.58 -0.75; Si -0.24 -0.54 2.79; Si 1.34 -0.37 -2.90; Si 3.27 -1.21 0.28"}}}, "+1": {"mean_from_its_crystal_eV": {"r²SCAN": -0.34, "r²SCAN+rVV10": -0.46, "PBEsol": -0.42}, "mean_from_the_free_atom_eV": {"r²SCAN": -6.01, "r²SCAN+rVV10": -6.42, "PBEsol": -7.21, "HSE06": -5.92, "DD-PBE0": -6.22}, "r²SCAN_lowest_sites": {"cell 1": {"from_its_crystal_eV": -0.73, "charge_correction_in_that_eV": 0.16, "film's_bonds_changed": {"broken": {"Si–Si": 1}}, "neighbours_Å": "Si 2.56, Si 2.69, Si 2.69, Si 2.71, Si 2.71, Si 2.90, Si 2.96, Si 3.01, Si 3.11", "cell's_moment_μB": 1.0, "guest's_Hirshfeld_moment_μB": 0.2, "lowest_empty_level": {"over_the_film's_valence_edge_eV": 0.36, "share_on_the_guest": 0.12}, "atoms_within_3.6_Å_of_the_guest_xyz": "Si 1.99 -1.33 -0.90; Si -0.10 1.21 2.40; Si -2.48 -0.99 0.32; Si 0.56 2.30 -1.31; Si -0.34 -1.38 2.31; Si -1.68 -1.52 -1.82; Si -0.53 2.82 0.72; Si -0.80 0.43 -2.87; Si 0.15 -2.87 -1.18"}, "cell 2": {"from_its_crystal_eV": 0.07, "charge_correction_in_that_eV": 0.18, "film's_bonds_changed": {"broken": {"Si–Si": 3}, "made": {"Si–Si": 2}}, "neighbours_Å": "Si 2.58, Si 2.67, Si 2.72, Si 2.87, Si 2.87, Si 2.90, Si 2.90, Si 2.95, Si 3.00, Si 3.04, Si 3.06", "cell's_moment_μB": 1.0, "guest's_Hirshfeld_moment_μB": 0.34, "highest_filled_level": {"over_the_film's_valence_edge_eV": 0.36, "share_on_the_guest": 0.24}, "atoms_within_3.6_Å_of_the_guest_xyz": "Si -2.05 -1.41 -0.69; Si 1.94 -1.69 -0.71; Si -1.90 0.11 1.94; Si 0.27 1.66 -2.32; Si -1.38 2.28 1.06; Si 0.52 2.83 -0.29; Si -1.72 0.45 -2.30; Si 0.29 -0.33 2.92; Si 1.87 -1.64 1.67; Si 1.57 -0.28 -2.58; Si -0.21 -2.74 -1.35"}, "cell 3": {"from_its_crystal_eV": -0.37, "charge_correction_in_that_eV": 0.17, "film's_bonds_changed": {"broken": {"Si–Si": 2}, "made": {"Si–Si": 1}}, "neighbours_Å": "H 2.02, Si 2.60, Si 2.69, Si 2.88, Si 2.98, Si 3.09", "cell's_moment_μB": 1.0, "guest's_Hirshfeld_moment_μB": 0.48, "lowest_empty_level": {"over_the_film's_valence_edge_eV": 0.53, "share_on_the_guest": 0.23}, "atoms_within_3.6_Å_of_the_guest_xyz": "H -1.01 0.50 -1.68; Si 1.46 -1.95 -0.88; Si -2.43 0.02 -1.09; Si 0.38 1.87 1.90; Si 0.87 2.70 -0.51; Si -0.20 -0.42 2.94; Si 1.35 -0.35 -2.76; Si 3.28 -1.14 0.43; Si 0.81 2.01 -2.84"}}}, "+2": {"mean_from_its_crystal_eV": {"r²SCAN": 0.06, "r²SCAN+rVV10": -0.07, "PBEsol": -0.13}, "mean_from_the_free_atom_eV": {"r²SCAN": -5.61, "r²SCAN+rVV10": -6.02, "PBEsol": -6.92, "HSE06": -5.54, "DD-PBE0": -5.87}, "r²SCAN_lowest_sites": {"cell 1": {"from_its_crystal_eV": -0.32, "charge_correction_in_that_eV": 0.54, "film's_bonds_changed": {"broken": {"Si–Si": 2}, "made": {"Si–Si": 1}}, "neighbours_Å": "Si 2.63, Si 2.73, Si 2.77, Si 2.78, Si 2.88, Si 3.02, Si 3.14, Si 3.15, Si 3.21", "cell's_moment_μB": 0, "lowest_empty_level": {"over_the_film's_valence_edge_eV": 0.35, "share_on_the_guest": 0.33}, "atoms_within_3.6_Å_of_the_guest_xyz": "Si -1.97 -1.18 1.28; Si -0.27 2.08 1.75; Si 1.87 0.95 1.81; Si -0.76 -0.92 -2.51; Si 0.96 -1.24 2.42; Si 1.03 -2.31 -1.66; Si 1.12 -2.86 0.65; Si 2.99 0.93 -0.39; Si -3.13 0.69 0.13"}, "cell 2": {"from_its_crystal_eV": 0.36, "charge_correction_in_that_eV": 0.58, "film's_bonds_changed": {"broken": {"Si–Si": 3}, "made": {"Si–Si": 2}}, "neighbours_Å": "Si 2.64, Si 2.69, Si 2.74, Si 2.84, Si 2.85, Si 2.87, Si 2.93, Si 2.96, Si 2.96, Si 3.09, Si 3.18", "cell's_moment_μB": 0, "atoms_within_3.6_Å_of_the_guest_xyz": "Si -2.10 -1.45 -0.68; Si 1.83 -1.79 -0.81; Si -1.98 0.03 1.90; Si 0.45 2.78 -0.38; Si -1.48 2.22 1.00; Si 0.22 1.57 -2.39; Si 0.18 -0.48 2.88; Si 1.78 -1.75 1.58; Si -1.77 0.39 -2.34; Si 1.51 -0.36 -2.67; Si -0.30 -2.83 -1.41; Si 1.49 1.45 2.91; Si 2.44 2.45 0.96"}, "cell 3": {"from_its_crystal_eV": 0.14, "charge_correction_in_that_eV": 0.55, "film's_bonds_changed": {"broken": {"Si–Si": 2}, "made": {"Si–Si": 1}}, "neighbours_Å": "H 1.96, Si 2.58, Si 2.78, Si 2.85, Si 2.86, Si 3.33", "cell's_moment_μB": 0, "lowest_empty_level": {"over_the_film's_valence_edge_eV": 0.28, "share_on_the_guest": 0.24}, "atoms_within_3.6_Å_of_the_guest_xyz": "H -1.15 0.35 -1.54; Si 1.41 -2.09 -0.53; Si -2.53 -0.12 -0.77; Si 0.86 2.64 -0.05; Si 1.33 -0.53 -2.47; Si 0.27 1.72 2.27; Si 0.68 1.82 -2.41; Si -0.23 -0.51 3.28; Si 3.22 -1.25 0.77"}}}, "+4": {"mean_from_its_crystal_eV": {"r²SCAN": 2.04, "r²SCAN+rVV10": 1.91, "PBEsol": 1.61}, "mean_from_the_free_atom_eV": {"r²SCAN": -3.63, "r²SCAN+rVV10": -4.05, "PBEsol": -5.17, "HSE06": -3.57, "DD-PBE0": -3.97}, "r²SCAN_lowest_sites": {"cell 1": {"from_its_crystal_eV": 1.56, "charge_correction_in_that_eV": 1.7, "film's_bonds_changed": {"broken": {"Si–Si": 3}, "made": {"Si–Si": 2}}, "neighbours_Å": "Si 2.64, Si 2.75, Si 2.77, Si 2.78, Si 2.89, Si 2.97, Si 3.05, Si 3.09", "cell's_moment_μB": 0, "atoms_within_3.6_Å_of_the_guest_xyz": "Si -2.06 -1.03 1.29; Si -0.34 2.05 1.81; Si -0.84 -0.85 -2.50; Si 1.83 0.97 1.85; Si 0.93 -1.18 2.47; Si 0.90 -2.31 -1.64; Si 1.09 -2.76 0.69; Si 2.95 0.87 -0.36; Si -3.32 0.68 0.15; Si 2.92 -1.04 -1.83"}, "cell 2": {"from_its_crystal_eV": 2.39, "charge_correction_in_that_eV": 1.94, "film's_bonds_changed": {"broken": {"Si–Si": 1}, "made": {"Si–Si": 1}}, "neighbours_Å": "H 2.11, H 2.13, H 2.17, Si 2.62, Si 2.79, Si 2.82, Si 2.82, Si 2.86", "cell's_moment_μB": 0, "lowest_empty_level": {"over_the_film's_valence_edge_eV": -0.49, "share_on_the_guest": 0.32}, "atoms_within_3.6_Å_of_the_guest_xyz": "H 0.63 0.53 1.95; H -1.56 -0.41 1.39; H 1.05 -1.77 0.68; Si 1.86 0.65 -1.73; Si 0.60 2.63 -0.70; Si -0.73 -1.98 -1.87; Si -2.41 -0.28 -1.44; Si -1.81 2.05 -0.85; Si 0.22 -2.96 0.08; Si -2.75 -1.19 0.74; H -1.45 1.17 2.50; Si 1.75 -0.13 2.78; H 1.34 -1.56 2.84"}, "cell 3": {"from_its_crystal_eV": 2.17, "charge_correction_in_that_eV": 1.89, "film's_bonds_changed": {"broken": {"Si–H": 1, "Si–Si": 5}, "made": {"Si–H": 1, "Si–Si": 5}}, "neighbours_Å": "Si 2.65, Si 2.66, Si 2.67, Si 2.74, Si 2.76, Si 2.83, Si 2.87, Si 2.98, Si 3.03, Si 3.06, Si 3.24", "cell's_moment_μB": 0, "lowest_empty_level": {"over_the_film's_valence_edge_eV": -0.33, "share_on_the_guest": 0.27}, "atoms_within_3.6_Å_of_the_guest_xyz": "Si 1.82 -1.55 -1.16; Si -1.23 0.23 2.35; Si -0.42 -2.51 -0.83; Si -0.12 2.11 -1.74; Si -2.75 -0.21 0.23; Si 0.14 -1.69 2.26; Si 1.78 0.64 -2.16; Si 0.55 1.77 2.34; Si -0.34 2.96 0.54; Si -2.12 0.81 -2.05; Si 2.30 -1.97 1.14"}}}}, "charges_with_no_value": {"+3": "In r²SCAN a hole lies in the film, or in a new bond between its anions, in most or all of the cells."}, "doubts": ["Some of these results are doubtful; see the notes after them."], "notes_on_the_results": {"doubts": ["No lower charge than the stablest was tried.", "At charge 0 in cell 3, a site that was lower only by the film's own settling was passed over.", "At charge 0 in cell 3, the film is close to its structure at another charge, which ends 0.25 eV lower in r²SCAN once the guest is taken out, and that gain isn't counted here either.", "At charge 0, the cells' sites rank quite differently in PBEsol than in r²SCAN, so the mean there is probably too high, and its levels unsure.", "At charge +1 in cell 3, a site that was lower only by the film's own settling was passed over.", "At charge +1 in cell 3, the film ends 0.25 eV lower in r²SCAN once the guest is taken out again, and that gain isn't counted.", "At charge +2 in cell 3, a site that was lower only by the film's own settling was passed over.", "At charge +2 in cell 3, the film is close to its structure at another charge, which ends 0.25 eV lower in r²SCAN once the guest is taken out, and that gain isn't counted here either.", "At charge +4 in cell 1, in r²SCAN, r²SCAN+rVV10, PBEsol, HSE06 and DD-PBE0, a hole lies in the film, or in a new bond between its anions.", "At charge +4 in cell 1, the program questions the state or energy in HSE06 and DD-PBE0 (gap_may_close).", "At charge +4 in cell 3, the film is close to its structure at another charge, which ends 1.58 eV lower in r²SCAN once the guest is taken out, and that gain isn't counted here either."]}, "run_times": ["the guest's starting places, by geometry alone, 3 runs: 9 to 11 s each on 4 vCPUs (AMD EPYC 9755).", "relaxations with a learned potential, and not DFT, 30 runs (121 atoms): 3 to 15 s each on one shared H100.", "relaxations at each charge, in r²SCAN at the searches' cutoff, in our DFT code, 3 runs (121 atoms): 223 to 355 s each on one H100.", "single points in r²SCAN, then r²SCAN+rVV10, then PBEsol, with the search for lower states, in our DFT code, 18 runs (120 to 121 atoms): 88 to 478 s each on 8 vCPUs (AMD EPYC, AMD EPYC 9755).", "single points in HSE06, then DD-PBE0, with the search for lower states, in our DFT code, 3 runs (120 atoms): 24 to 35 s each on one H200.", "relaxations of the film with the guest taken out, in r²SCAN at the searches' cutoff, in our DFT code, 8 runs (120 atoms): 91 to 3,034 s each on 4 vCPUs (AMD EPYC 9755).", "single points in r²SCAN, with the search for lower states, in our DFT code, 8 runs (120 atoms): 54 to 366 s each on 8 vCPUs (AMD EPYC 9755).", "single points in HSE06, then DD-PBE0, with the search for lower states, in our DFT code, 15 runs (121 atoms): 23 to 45 s each on one H100.", "relaxations at each charge, in r²SCAN at the searches' cutoff, in our DFT code (121 atoms): 3,086 s on 4 vCPUs (AMD EPYC 9755).", "the free atom in r²SCAN, in our DFT code (1 atoms): 1,480 s on 8 vCPUs (AMD EPYC 9755).", "the free atom in r²SCAN+rVV10, in our DFT code (1 atoms): 1,393 s on 8 vCPUs (AMD EPYC 9755).", "the free atom in PBEsol, in our DFT code (1 atoms): 1,204 s on 8 vCPUs (AMD EPYC 9755).", "the free atom in HSE06, in our DFT code (1 atoms): 2,988 s on 8 vCPUs (AMD EPYC 9755).", "the free atom in DD-PBE0, in our DFT code (1 atoms): 1,425 s on 8 vCPUs (AMD EPYC 9755).", "the guest's own crystal, relaxed in r²SCAN, in our DFT code (2 atoms): 22 s on 8 vCPUs (AMD EPYC 9755).", "the guest's own crystal, relaxed in r²SCAN+rVV10, in our DFT code (2 atoms): 23 s on 8 vCPUs (AMD EPYC 9755).", "the guest's own crystal, relaxed in PBEsol, in our DFT code (2 atoms): 19 s on 8 vCPUs (AMD EPYC 9755)."]}